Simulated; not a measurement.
{"film": "amorphous As₂Se₃", "guest": "La", "charge": "+1", "method": "Plane-wave PAW DFT in our DFT code, at Γ, in fixed periodic cells with one added atom of the guest. Many starts were proposed by a learned potential, and r²SCAN found every structure here, with a cutoff of 330 eV, coarse grids and a held total spin. Energies are single points at those structures, with a free spin and the program's search for lower electronic states, in r²SCAN, r²SCAN+rVV10 and PBEsol at 570 eV, and in HSE06 and DD-PBE0 at 510 eV. (The cutoffs are smooth, and the program's warnings quote their upper ends, 10% higher.) Another method may prefer another site, spin or path than r²SCAN's. DD-PBE0 is PBE0 with 1/ε∞ of exact exchange, here 0.13. A full shell with a wide gap was tested for a magnetic state only in r²SCAN. There is no spin–orbit coupling, and no thermal or zero-point term. A cell's highest filled and lowest empty Kohn–Sham levels are given where they lie at the guest, shifted for its images, which can put them outside the gap.", "cells": "The film is modelled by 6 periodic cells, with no surface, which were chosen from 10 for a low energy and a wide gap. First a learned NEP potential quenched them from the melt at a median rate of about 0.5 K/ps under 0.3 GPa, and the learned PET-MAD-S 1.6 annealed those. r²SCAN, in an earlier build of our DFT code, then aged each by keeping whichever of over 100 local disturbances lowered it, and r²SCAN+rVV10 relaxed it to zero stress. This record uses 2 of them.", "check_against_measurements": "r²SCAN's barriers of Ag⁺ and Au⁺ are 33% and 23% under tracers' 0.89 and 1.15 eV in bulk glass (Süptitz and Willert, phys. stat. sol. (a), 1975). In the method's main check, which it missed, singly charged ions' barriers in SiO₂ and As₂Se₃ were about a quarter too low.", "known_errors": "Cells' barriers scatter by a median 21% of their mean. A missed chain leaves a barrier too high, and a missed site too low. Searched twice as hard from another seed, 11 barriers under 2.8 eV moved by a mean of 7% (37% at worst). Higher ones are usually too high: 11 moved by a mean of 12% (39% at worst), mostly downwards. The RPA, at r²SCAN's structures, differed from 113 full shells' barriers by a mean of 4%, and VASP's r²SCAN from 14 barriers by 1%. In cells four times as large, 9 barriers at charge +1 moved by a mean of 1.4%, and 3 other saddles weren't found again. Real films have rarer and deeper traps, and other defects, than a few small cells do.", "film_alone": {"atoms_in_a_cell": {"As": 42, "Se": 63}, "density_g_per_cm3": 4.47, "r²SCAN_permittivity_at_Γ_as_a_median_of_three_cells": {"static": 10.57, "optical": 7.47}, "gap_at_Γ_eV": {"r²SCAN": 1.52, "r²SCAN+rVV10": 1.5, "PBEsol": 1.23, "HSE06": 2.0, "DD-PBE0": 2.0}, "flaws_summed_over_these_cells": {"As with 4 bonds": 1, "Se with 3 bonds": 2, "Se with 1 bonds": 1}}, "definitions": "A cell's barrier is the highest top on the lowest chain of hops found that takes the guest from its lowest site to a site at least 10 Å away, and counts from the lowest site. The search, in r²SCAN, pulled the guest from the low sites in many directions, ran elastic bands between some of them, converged the saddles that mattered, and relaxed to both sides of each. The other methods were run only at the first site and r²SCAN's one or two highest tops, so they can miss their own highest. It's that atom's own barrier, with no field and no other defect. The charge is the whole cell's, and the barrier has no correction for its images. The film's strain energy is that of its atoms as they stand, with the guest taken away, over the untouched film. Its lasting change compares the last site with the first, each emptied and relaxed. Two of the film's atoms count as bonded up to 0.33 Å over their covalent radii's sum, unless both are Si, Ge, B or P and they share two or more N, O or C neighbours. A bond is listed as broken or made only if their distance also changes by over 0.5 Å, and a metal's contacts with metals, Si or Ge aren't listed.", "this_charge's_mean_energy_over_the_stablest_at_mid-gap_eV": {"r²SCAN": 0.0, "HSE06": 0.0}, "mean_barrier_eV": {"r²SCAN": 2.18, "r²SCAN+rVV10": 2.15, "PBEsol": 1.74, "HSE06": 2.27, "DD-PBE0": 2.09}, "methods_spread_percent_of_r²SCAN's": 24, "methods_agree_on_the_cells'_order": true, "rates": {"about": "log₁₀ of the rate a second of such a move, from each method's mean barrier, with an assumed prefactor of 10¹³ a second, no field, and the film and the charge unchanged. An error of 0.2 eV is 1.5 powers of ten at 400 °C.", "100 °C": {"r²SCAN": -16.4, "r²SCAN+rVV10": -16.0, "PBEsol": -10.5, "HSE06": -17.7, "DD-PBE0": -15.2, "r²SCAN's_slowest_and_fastest_cells": [-21.2, -11.7]}, "400 °C": {"r²SCAN": -3.3, "r²SCAN+rVV10": -3.1, "PBEsol": 0.0, "HSE06": -4.0, "DD-PBE0": -2.6, "r²SCAN's_slowest_and_fastest_cells": [-6.0, -0.7]}}, "by_cell": {"cell 1": {"search": "11 paths that a learned potential proposed, 220 pulls and 8 bands met 207 sites and 51 converged saddles, in 17,743 force calls, of which the last 2,529 gained little or nothing.", "barrier_eV": {"r²SCAN": 1.83, "r²SCAN+rVV10": 1.79, "PBEsol": 1.29, "HSE06": 1.94, "DD-PBE0": 1.69}, "r²SCAN": {"lowest_site": {"film's_bonds_changed": {"broken": {"As–Se": 9, "Se–Se": 3}, "made": {"As–Se": 7, "Se–Se": 2}}, "neighbours_Å": "Se 3.04, Se 3.08, Se 3.10, Se 3.11, Se 3.11, Se 3.13, Se 3.14, Se 3.24", "guest's_Bader_charge_e": 1.83, "cell's_moment_μB": 0, "film's_strain_energy_eV": 2.04, "atoms_within_3.6_Å_of_the_guest_xyz": "Se -2.24 1.33 -1.57; Se 0.02 -1.23 2.82; Se -2.80 -0.30 1.30; Se -0.21 2.82 1.31; Se -1.56 -2.44 -1.14; Se 2.47 -1.84 -0.56; Se 1.49 0.99 -2.58; Se 2.61 1.13 1.55"}, "highest_top": {"distance_from_the_lowest_site_Å": 9.5, "film's_bonds_changed_since_then": {"broken": {"As–Se": 1}, "made": {"As–Se": 3}}, "neighbours_Å": "Se 2.95, Se 2.96, Se 3.08, Se 3.12, As 3.14, Se 3.15, Se 3.39, As 3.48", "guest's_Bader_charge_e": 1.84, "cell's_moment_μB": 0, "film's_strain_energy_eV": 2.51, "atoms_within_3.6_Å_of_the_guest_xyz": "Se 0.82 2.12 -1.87; Se -0.88 -1.07 2.61; Se 2.06 -1.21 -1.95; Se 2.58 0.75 1.59; As -0.04 -2.44 -1.97; Se -2.98 -0.78 -0.64; Se -0.35 2.45 2.31; As 0.82 0.60 3.32"}, "hops": [{"top_eV": 1.75, "neighbours_at_the_top_Å": "Se 2.92, Se 3.01, As 3.02, Se 3.05, Se 3.06, Se 3.10, Se 3.29", "next_site_eV": 1.09, "neighbours_there_Å": "Se 2.87, Se 2.97, Se 3.00, Se 3.03, Se 3.11, As 3.18, Se 3.23", "guest_moves_Å": 5.0, "film's_largest_move_Å": 1.6, "lesser_sites_passed": 3}, {"top_eV": 1.4, "neighbours_at_the_top_Å": "Se 2.83, Se 3.04, Se 3.15, Se 3.20, Se 3.26, As 3.35, Se 3.55, Se 3.65", "next_site_eV": 0.6, "neighbours_there_Å": "Se 2.88, Se 3.12, Se 3.15, Se 3.18, Se 3.18, Se 3.21, Se 3.28, Se 3.40, As 3.51", "guest_moves_Å": 3.0, "film's_largest_move_Å": 1.4, "lesser_sites_passed": 1}, {"top_eV": 1.46, "top_is": "the highest point of a pull or a band, as no saddle converged", "neighbours_at_the_top_Å": "Se 2.95, Se 2.98, Se 3.02, Se 3.06, As 3.22, Se 3.36, Se 3.39, Se 3.48, Se 3.56", "next_site_eV": 0.99, "neighbours_there_Å": "Se 2.92, Se 2.98, As 3.12, Se 3.13, Se 3.14, Se 3.19, Se 3.19, Se 3.40, Se 3.60", "guest_moves_Å": 2.2, "film's_largest_move_Å": 1.5}, {"top_eV": 1.56, "neighbours_at_the_top_Å": "Se 2.92, Se 2.92, As 3.03, Se 3.05, Se 3.22, Se 3.30, Se 3.53, Se 3.54", "next_site_eV": 0.88, "neighbours_there_Å": "Se 2.95, Se 2.98, Se 3.00, Se 3.04, As 3.10, Se 3.23, Se 3.31, Se 3.34", "guest_moves_Å": 2.9, "film's_largest_move_Å": 1.6}, {"top_eV": 1.57, "neighbours_at_the_top_Å": "Se 2.93, Se 2.95, Se 3.02, Se 3.04, Se 3.08, Se 3.63, Se 3.74", "next_site_eV": 1.19, "neighbours_there_Å": "Se 2.99, Se 3.00, Se 3.04, Se 3.05, Se 3.18, Se 3.19, As 3.26, Se 3.43, Se 3.77", "guest_moves_Å": 2.5, "film's_largest_move_Å": 1.2, "lesser_sites_passed": 1}, {"top_eV": 1.83, "neighbours_at_the_top_Å": "Se 2.95, Se 2.96, Se 3.08, Se 3.12, As 3.14, Se 3.15, Se 3.39, As 3.48", "next_site_eV": 0.8, "neighbours_there_Å": "Se 2.99, Se 3.06, Se 3.13, Se 3.13, Se 3.13, Se 3.14, Se 3.16, Se 3.61", "guest_moves_Å": 4.2, "film's_largest_move_Å": 1.9}], "film's_bonds_changed_at_the_end": {"broken": {"As–Se": 2}, "made": {"As–Se": 1}}, "lasting_change_in_the_film_eV": 0.17}}, "cell 2": {"search": "5 paths that a learned potential proposed, 348 pulls (144 of them drawing together atoms of the film that had lost a bond) and 7 bands met 287 sites and 35 converged saddles, in 24,342 force calls, of which the last 4,307 gained little or nothing.", "barrier_eV": {"r²SCAN": 2.53, "r²SCAN+rVV10": 2.52, "PBEsol": 2.19, "HSE06": 2.59, "DD-PBE0": 2.49}, "r²SCAN": {"lowest_site": {"film's_bonds_changed": {"broken": {"As–Se": 16}, "made": {"As–Se": 14, "As–As": 1}}, "neighbours_Å": "Se 3.02, Se 3.02, Se 3.05, Se 3.12, Se 3.15, Se 3.17, Se 3.20", "guest's_Bader_charge_e": 1.85, "cell's_moment_μB": 0, "film's_strain_energy_eV": 1.45, "atoms_within_3.6_Å_of_the_guest_xyz": "Se 1.18 0.05 -2.78; Se -2.55 0.70 1.46; Se 2.84 0.96 0.60; Se 0.41 -1.43 2.75; Se -1.77 -2.60 -0.16; Se -2.30 -0.09 -2.18; Se -0.44 3.17 -0.04; As -3.46 -0.79 -0.13"}, "highest_top": {"distance_from_the_lowest_site_Å": 3.3, "film's_bonds_changed_since_then": {"broken": {"As–Se": 11}, "made": {"As–Se": 11, "As–As": 1}}, "neighbours_Å": "Se 2.83, Se 2.94, Se 3.08, As 3.17, Se 3.28, Se 3.28, As 3.38", "guest's_Bader_charge_e": 1.8, "cell's_moment_μB": 0, "film's_strain_energy_eV": 2.27, "atoms_within_3.6_Å_of_the_guest_xyz": "Se 0.91 -2.59 -0.68; Se -2.09 1.18 -1.69; Se -1.49 -0.50 2.65; As -0.12 2.27 -2.21; Se -2.78 -1.70 -0.38; Se -0.81 2.48 1.99; As 0.84 -0.62 -3.21"}, "hops": [{"top_eV": 0.94, "neighbours_at_the_top_Å": "Se 2.97, Se 3.03, Se 3.04, Se 3.11, Se 3.24, Se 3.25, Se 3.33, Se 3.62", "next_site_eV": 0.32, "neighbours_there_Å": "Se 3.01, Se 3.02, Se 3.06, Se 3.11, Se 3.21, Se 3.22, Se 3.30, As 3.32", "guest_moves_Å": 1.5, "film's_largest_move_Å": 1.5, "lesser_sites_passed": 4}, {"top_eV": 1.76, "top_is": "the highest point of a pull or a band, as no saddle converged", "neighbours_at_the_top_Å": "Se 2.99, Se 3.06, Se 3.09, Se 3.20, Se 3.20, Se 3.31, Se 3.40, Se 3.58", "next_site_eV": 0.33, "neighbours_there_Å": "Se 3.02, Se 3.02, Se 3.04, Se 3.10, Se 3.23, Se 3.23, Se 3.33, Se 3.39", "guest_moves_Å": 1.6, "film's_largest_move_Å": 1.3, "lesser_sites_passed": 1}, {"top_eV": 2.53, "neighbours_at_the_top_Å": "Se 2.83, Se 2.94, Se 3.08, As 3.17, Se 3.28, Se 3.28, As 3.38", "next_site_eV": 1.49, "neighbours_there_Å": "Se 2.90, Se 3.12, Se 3.12, Se 3.18, Se 3.22, As 3.26, Se 3.28, As 3.31, Se 3.38", "guest_moves_Å": 4.4, "film's_largest_move_Å": 2.1}, {"top_eV": 1.95, "neighbours_at_the_top_Å": "Se 2.90, Se 3.00, Se 3.07, Se 3.08, Se 3.10, Se 3.22, As 3.42, As 3.74, Se 3.83", "next_site_eV": 1.72, "neighbours_there_Å": "Se 2.97, Se 2.98, Se 3.03, Se 3.08, Se 3.09, Se 3.13, Se 3.28, As 3.44", "guest_moves_Å": 1.3, "film's_largest_move_Å": 1.1}, {"top_eV": 2.28, "neighbours_at_the_top_Å": "Se 2.97, Se 3.05, Se 3.09, Se 3.10, Se 3.16, Se 3.21, Se 3.27, Se 3.52, As 3.61", "next_site_eV": 1.57, "neighbours_there_Å": "Se 3.04, Se 3.06, Se 3.10, Se 3.14, Se 3.22, Se 3.23, Se 3.24, Se 3.24, As 3.62", "guest_moves_Å": 3.1, "film's_largest_move_Å": 2.8, "lesser_sites_passed": 6}, {"top_eV": 2.2, "neighbours_at_the_top_Å": "Se 3.06, Se 3.09, Se 3.11, Se 3.14, Se 3.14, Se 3.15, Se 3.27, As 3.41, As 3.55", "next_site_eV": 1.98, "neighbours_there_Å": "Se 2.98, Se 3.03, Se 3.03, Se 3.19, Se 3.19, Se 3.21, Se 3.30, As 3.36, Se 3.40, Se 3.80", "guest_moves_Å": 2.6, "film's_largest_move_Å": 2.6, "lesser_sites_passed": 2}], "film's_bonds_changed_at_the_end": {"broken": {"As–Se": 12}, "made": {"As–Se": 13}}, "lasting_change_in_the_film_eV": 0.0}}}, "doubts": ["Some of these results are doubtful; see the notes after them."], "notes_on_the_results": {"doubts": ["At the lowest site in cell 1, the guest binds to or undoes a flaw of the cell's own (As with 4 bonds, Se with 3 bonds), which may hold some of the charge, and may be rarer in a real film.", "At the lowest site in cell 2, the guest binds to or undoes a flaw of the cell's own (Se with 1 bonds, Se with 3 bonds), which may hold some of the charge, and may be rarer in a real film."]}, "run_times": ["further relaxations at one charge, in r²SCAN at the searches' cutoff, in our DFT code, 2 runs (106 atoms): 119 to 131 s each on one H100.", "a stretch of the search for hops, in r²SCAN at the searches' cutoff, in our DFT code, 4 runs (106 atoms): 349 to 2,124 s each on one H100.", "searches for saddles and their ends with a learned potential, and not DFT, 4 runs (106 atoms): 638 to 837 s each on one shared H100.", "saddles from proposed paths, in r²SCAN at the searches' cutoff, in our DFT code, 2 runs (106 atoms): 176 to 312 s each on one H100.", "single points in r²SCAN, with the search for lower states, in our DFT code, 8 runs (105 to 106 atoms): 626 to 3,060 s each on 8 vCPUs (AMD EPYC 9755).", "single points in r²SCAN, then r²SCAN+rVV10, then PBEsol, with the search for lower states, in our DFT code, 5 runs (106 atoms): 441 to 813 s each on 8 vCPUs (AMD EPYC 9755).", "single points in HSE06, then DD-PBE0, with the search for lower states, in our DFT code, 5 runs (106 atoms): 49 to 57 s each on one H100.", "relaxations of the film with the guest taken out, in r²SCAN at the searches' cutoff, in our DFT code, 2 runs (105 atoms): 868 to 906 s each on 4 vCPUs (AMD EPYC 9755)."]}